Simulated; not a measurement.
{"formula": "ScPdSb", "space_group": "F-43m", "property": "barrier to an atom's migration", "of": {"atom": "Sc", "mechanism": "vacancy", "path": "the easiest"}, "method": {"name": "r²SCAN in a supercell, on paths from nudged elastic bands in the learned potential PET-MAD", "program": "The DFT code, with UPET 0.3.1 and ASE 3.30 for the paths", "known_error": ""}, "notes": ["The barrier is the least energy, above the lowest form of one isolated vacancy, at which the hops that were found join into an endless path. The energy to make the vacancy, its binding to other defects, and zero-point motion are left out.", "The supercell has 48 atoms and repeats every 11.0 Å, with the crystal's lattice held. The supercell is neutral, but its vacancy may pass charge to the crystal's bands, and a real one may be charged.", "The potential's own figures and the size corrections come from structures that the learned potential PET-MAD relaxed and DFT didn't. The potential was trained on r²SCAN.", "Each energy has its own size correction, for the strain between the defect and its periodic copies, which the potential finds in a cell of 192 atoms.", "For such a defect a potential can be much farther from DFT than for a simple ion in a salt.", "Fixed settings of the search for hops, unless a run says otherwise: BFGS relaxes the defect's forms to 0.015 eV/Å or for 150 steps, whichever comes first. Each hop is first relaxed halfway along, in up to 5 of the roomiest ways past the atoms in between. Only hops that may bear on a barrier, and a few more, get a band, by one of those ways. Another way gets one only if its middle lies below that band's top, so a lower way can be missed. A band starts with 5 to 9 images between its ends, and has springs of 1 eV/Å² and the improved tangent. FIRE moves it to 0.3 eV/Å or for 25 steps, and then, with its top image climbing and looser limits for the others, to 0.04 eV/Å or for 80 steps. A band that passes a resting place is split there. A top image that hasn't settled is then moved on its own, by BFGS. A hop is given up if its ends relax to other places, if over 0.12 eV/Å is left on its top image, or if an atom jumps over 2.2 Å between images. In a larger cell BFGS relaxes each form and saddle to 0.01 eV/Å or for 110 steps, with a saddle kept from moving along its unstable mode, or along its band if none is found. It counts as lost there if its fastest atom's distance to one of its 4 nearest neighbours changes by over 0.3 Å. Any band still running 120 minutes into the search is stopped, and so is any relaxation at 180 minutes.", "Fixed settings of the denser bands in PET-MAD: up to 12 hops that still have no saddle, and may decide the easiest path or the barrier that was asked for, get such bands from two starts, and keep the lower. Those have 7 to 35 images between their ends, whatever number the run has set, and springs of 5 eV/Å². FIRE moves them whole for up to 250 steps, and only then do their top images climb, by BFGS. They are given up 220 minutes into the search, and in this potential the search's other two limits on time are 180 minutes longer than usual.", "Fixed settings of DFT's correction of a hop: it takes up to 10 quasi-Newton steps, which start from the potential's force constants and move no atom over 0.2 Å. They end once the next is predicted to change the energy by under 0.02 eV, or 0.06 after the last that is allowed, and that change is added. A saddle whose first forces reach 0.15 eV/Å (rms) is also tested by a step off it, if any step is left.", "The values leave out spin–orbit coupling."], "caution": "Some of these results are doubtful; see the notes after them.", "values": {"barrier_eV": 2.12, "path_crosses_the_crystal": "in all three directions", "hops_calculated_in_DFT": [{"between": "two Sc sites", "length_Å": 4.48, "direction": "along ⟨110⟩", "saddle_above_the_lowest_form_eV": 2.12}], "neighbours_of_the_moving_atom": {"at_the_limiting_saddle": "3 Pd at 2.65 to 2.79 Å and 3 Sb at 2.73 to 2.84 Å", "nearest_other_atom_there": "Sc at 3.30 Å", "nearest_Pd_there_had_they_not_moved": "2.59 to 2.80 Å", "nearest_Pd_when_it_is_on_its_lattice_site": "4 at 2.75 Å"}, "size_correction_in_the_barrier_eV": -0.08, "by_the_learned_potential_alone": {"barrier_eV": 2.21, "energies_along_the_limiting_hop_without_size_correction_eV": [0.0, 0.55, 1.47, 2.05, 2.28, 2.17, 2.29, 2.04, 1.45, 0.49, 0.0], "limiting_hop_bows_by_Å": 1.2}}, "structure": {"cell": {"a": 6.342}, "sites": [["Sc", "4a", 0, 0, 0], ["Pd", "4c", 0.25, 0.25, 0.25], ["Sb", "4b", 0.5, 0.5, 0.5]], "relaxed_in": "r²SCAN", "starting_structure": "a calculated one from the Materials Project"}, "ground_state": {"method": "r²SCAN", "program": "dft", "energy_above_hull_meV_per_atom": 0, "magnetic_order": "none"}, "notes_on_the_results": {"notes": ["In the potential, and before any correction for the cell's size, the limiting hop has a resting place on the way, 0.12 eV below the saddle.", "With the vacancy at rest the supercell has an empty level that is no higher than the top of the crystal's valence band, so the vacancy itself is probably charged.", "The vacancy and the saddle were both started with a spin, and ended with none.", "On the potential's vacancy and saddle, r²SCAN found forces of 0.11 eV/Å (rms). Relaxing them in r²SCAN moved atoms by up to 0.17 Å. That took 1 step for the vacancy and 1 step for the saddle.", "In the supercell the potential has 2.29 eV for the saddle that limits its own easiest path, and on the same structures, with no atom moved, a second potential, PET-OMat, has 2.05 eV.", "The search follows a limited number of forms and hops, and can miss a lower path. Of 2 candidate hops, 1 was followed to a saddle. The search dropped 1 of the 2 beforehand, for lying over about 5 eV halfway or for sliding to another resting place.", "The remaining notes are on the crystal's structure and ground state.", "Without spin–orbit coupling, a narrow gap in r²SCAN of a compound of Sb, Te, Hg or Tl can be too wide as well as too narrow."]}, "run_times": {"this_property": ["The learned potential PET-MAD, relaxations and nudged elastic bands for a vacancy's hops, then single points of the smaller cell in PET-OMat (47 atoms, at least 1 path, minima and saddles relaxed again with 191 atoms): 84 s on 16 vCPUs (AMD EPYC).", "The learned potential PET-MAD, finite-difference Hessian to precondition DFT's steps, 2 runs (47 atoms): 23 to 25 s each on 4 vCPUs (AMD EPYC).", "r²SCAN single point, 2 runs (47 atoms, 2×2×2 k-mesh, spin-polarised): 45 to 51 s each on 4 vCPUs (AMD EPYC).", "r²SCAN single point, 2 runs (47 atoms, 2×2×2 k-mesh, spin-polarised): 29 to 33 s each on 16 vCPUs (AMD EPYC).", "Together these used 49 vCPU-minutes."]}}